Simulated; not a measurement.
{"series": "on bare Al(111): TaL₅ dissociates at its bond to L", "what_changes": "the ligand L", "about": "These values are gathered from the members' own records, and the series may have further members that aren't given here. A pair of members is compared in the methods that have both. The methods disagree on it if two put it in opposite orders, each by more than any stated margin, and it's otherwise too close to tell if one is within that margin. Signs are counted likewise. A percentage is null where the mean size is within the margin. Agreement between methods doesn't show that they're right.", "quantities": [{"quantity": "the barrier from the lowest earlier minimum on the surface to the saddle, in eV", "methods_and_checks": ["Plane-wave PAW DFT on slabs in the DFT code, with no zero-point terms. A learned potential proposed the structures, r²SCAN+rVV10 converged them, and any other method is a single point on those. This sort of step missed our check against measurements. Against 10 barriers from the gas to the dissociation of H₂, CH₄ and NH₃ on elemental metals, derived from experiments, r²SCAN+rVV10 was off by 0.34 eV on average (55% of their mean size), and too low in 9. Of 24 differences over 0.3 eV between those cases, r²SCAN+rVV10 had the right sign in 24, and was off by 0.26 eV (35%) on average. Most of the references are for a rigid face, where ours relaxes. That of H₂ on Ru is on the way in from the gas, where ours is a later saddle. No precursor was checked. RPBE has no dispersion term, so can put a state that dispersion binds, as it does a large adsorbed molecule, far too high. The methods' agreement is therefore also counted without it."], "members": [{"member": "Cl", "r²SCAN+rVV10": 0.09, "rev-vdW-DF2": 0.12, "RPBE": 0.04}, {"member": "NMe₂", "note": "Its own record lists a doubt. Its saddle is very loose, or another motion's.", "r²SCAN+rVV10": 0.89, "rev-vdW-DF2": 0.77, "RPBE": 0.79}], "agreement": {"margin": 0.03, "all methods but RPBE": {"on_each_member's_sign": {"agree": 2, "disagree": 0}, "on_each_pair's_order": {"agree": 1, "disagree": 0}}, "all methods": {"on_each_member's_sign": {"agree": 2, "disagree": 0}, "on_each_pair's_order": {"agree": 1, "disagree": 0}}, "rev-vdW-DF2 against r²SCAN+rVV10": {"on_each_member's_sign": {"agree": 2, "disagree": 0}, "on_each_pair's_order": {"agree": 1, "disagree": 0}, "mean_difference": -0.045, "mean_absolute_difference_as_percent_of_the_mean_size": 15.3, "mean_absolute_difference_in_changes_between_members_as_percent_of_their_mean_size": 18.8}, "RPBE against r²SCAN+rVV10": {"on_each_member's_sign": {"agree": 2, "disagree": 0}, "on_each_pair's_order": {"agree": 1, "disagree": 0}, "mean_difference": -0.075, "mean_absolute_difference_as_percent_of_the_mean_size": 15.3, "mean_absolute_difference_in_changes_between_members_as_percent_of_their_mean_size": 6.2}}}, {"quantity": "the largest rise on the whole way from the reactants to the products, any desorption included, in eV", "methods_and_checks": ["Plane-wave PAW DFT on slabs in the DFT code, with no zero-point terms. A learned potential proposed the structures, r²SCAN+rVV10 converged them, and any other method is a single point on those. This sort of step missed our check against measurements. Against 10 barriers from the gas to the dissociation of H₂, CH₄ and NH₃ on elemental metals, derived from experiments, r²SCAN+rVV10 was off by 0.34 eV on average (55% of their mean size), and too low in 9. Of 24 differences over 0.3 eV between those cases, r²SCAN+rVV10 had the right sign in 24, and was off by 0.26 eV (35%) on average. Most of the references are for a rigid face, where ours relaxes. That of H₂ on Ru is on the way in from the gas, where ours is a later saddle. No precursor was checked. RPBE has no dispersion term, so can put a state that dispersion binds, as it does a large adsorbed molecule, far too high. The methods' agreement is therefore also counted without it."], "members": [{"member": "Cl", "r²SCAN+rVV10": 0.09, "rev-vdW-DF2": 0.12, "RPBE": 0.15}, {"member": "NMe₂", "note": "Its own record lists a doubt. Its saddle is very loose, or another motion's.", "r²SCAN+rVV10": 0.89, "rev-vdW-DF2": 0.77, "RPBE": 1.12}], "agreement": {"margin": 0.03, "all methods but RPBE": {"on_each_member's_sign": {"agree": 2, "disagree": 0}, "on_each_pair's_order": {"agree": 1, "disagree": 0}}, "all methods": {"on_each_member's_sign": {"agree": 2, "disagree": 0}, "on_each_pair's_order": {"agree": 1, "disagree": 0}}, "rev-vdW-DF2 against r²SCAN+rVV10": {"on_each_member's_sign": {"agree": 2, "disagree": 0}, "on_each_pair's_order": {"agree": 1, "disagree": 0}, "mean_difference": -0.045, "mean_absolute_difference_as_percent_of_the_mean_size": 15.3, "mean_absolute_difference_in_changes_between_members_as_percent_of_their_mean_size": 18.8}, "RPBE against r²SCAN+rVV10": {"on_each_member's_sign": {"agree": 2, "disagree": 0}, "on_each_pair's_order": {"agree": 1, "disagree": 0}, "mean_difference": 0.145, "mean_absolute_difference_as_percent_of_the_mean_size": 29.6, "mean_absolute_difference_in_changes_between_members_as_percent_of_their_mean_size": 21.3}}}, {"quantity": "the saddle's energy from the gas, in eV", "methods_and_checks": ["Plane-wave PAW DFT on slabs in the DFT code, with no zero-point terms. A learned potential proposed the structures, r²SCAN+rVV10 converged them, and any other method is a single point on those. This sort of step missed our check against measurements. Against 10 barriers from the gas to the dissociation of H₂, CH₄ and NH₃ on elemental metals, derived from experiments, r²SCAN+rVV10 was off by 0.34 eV on average (55% of their mean size), and too low in 9. Of 24 differences over 0.3 eV between those cases, r²SCAN+rVV10 had the right sign in 24, and was off by 0.26 eV (35%) on average. Most of the references are for a rigid face, where ours relaxes. That of H₂ on Ru is on the way in from the gas, where ours is a later saddle. No precursor was checked. RPBE has no dispersion term, so can put a state that dispersion binds, as it does a large adsorbed molecule, far too high. The methods' agreement is therefore also counted without it."], "members": [{"member": "Cl", "r²SCAN+rVV10": -1.21, "rev-vdW-DF2": -1.27, "RPBE": 0.15}, {"member": "NMe₂", "note": "Its own record lists a doubt. Its saddle is very loose, or another motion's.", "r²SCAN+rVV10": 0.06, "rev-vdW-DF2": -0.07, "RPBE": 1.12}], "agreement": {"margin": 0.03, "all methods but RPBE": {"on_each_member's_sign": {"agree": 1, "disagree": 1}, "on_each_pair's_order": {"agree": 1, "disagree": 0}}, "all methods": {"on_each_member's_sign": {"agree": 0, "disagree": 2}, "on_each_pair's_order": {"agree": 1, "disagree": 0}}, "rev-vdW-DF2 against r²SCAN+rVV10": {"on_each_member's_sign": {"agree": 1, "disagree": 1}, "on_each_pair's_order": {"agree": 1, "disagree": 0}, "mean_difference": -0.095, "mean_absolute_difference_as_percent_of_the_mean_size": 15.0, "mean_absolute_difference_in_changes_between_members_as_percent_of_their_mean_size": 5.5}, "RPBE against r²SCAN+rVV10": {"on_each_member's_sign": {"agree": 1, "disagree": 1}, "on_each_pair's_order": {"agree": 1, "disagree": 0}, "mean_difference": 1.21, "mean_absolute_difference_as_percent_of_the_mean_size": 190.6, "mean_absolute_difference_in_changes_between_members_as_percent_of_their_mean_size": 23.6}}}, {"quantity": "the adsorption energy, in eV", "methods_and_checks": ["Plane-wave PAW DFT on slabs in the DFT code, with no zero-point terms. A learned potential proposed the structures, r²SCAN+rVV10 converged them, and any other method is a single point on those. This sort of step missed our check against measurements. Against 10 barriers from the gas to the dissociation of H₂, CH₄ and NH₃ on elemental metals, derived from experiments, r²SCAN+rVV10 was off by 0.34 eV on average (55% of their mean size), and too low in 9. Of 24 differences over 0.3 eV between those cases, r²SCAN+rVV10 had the right sign in 24, and was off by 0.26 eV (35%) on average. Most of the references are for a rigid face, where ours relaxes. That of H₂ on Ru is on the way in from the gas, where ours is a later saddle. No precursor was checked. RPBE has no dispersion term, so can put a state that dispersion binds, as it does a large adsorbed molecule, far too high. The methods' agreement is therefore also counted without it."], "members": [{"member": "Cl", "r²SCAN+rVV10": -1.3, "rev-vdW-DF2": -1.39, "RPBE": 0.11}, {"member": "NMe₂", "note": "Its own record lists a doubt.", "r²SCAN+rVV10": -0.82, "rev-vdW-DF2": -0.84, "RPBE": 0.33}], "agreement": {"margin": 0.03, "all methods but RPBE": {"on_each_member's_sign": {"agree": 2, "disagree": 0}, "on_each_pair's_order": {"agree": 1, "disagree": 0}}, "all methods": {"on_each_member's_sign": {"agree": 0, "disagree": 2}, "on_each_pair's_order": {"agree": 1, "disagree": 0}}, "rev-vdW-DF2 against r²SCAN+rVV10": {"on_each_member's_sign": {"agree": 2, "disagree": 0}, "on_each_pair's_order": {"agree": 1, "disagree": 0}, "mean_difference": -0.055, "mean_absolute_difference_as_percent_of_the_mean_size": 5.2, "mean_absolute_difference_in_changes_between_members_as_percent_of_their_mean_size": 14.6}, "RPBE against r²SCAN+rVV10": {"on_each_member's_sign": {"agree": 0, "disagree": 2}, "on_each_pair's_order": {"agree": 1, "disagree": 0}, "mean_difference": 1.28, "mean_absolute_difference_as_percent_of_the_mean_size": 120.8, "mean_absolute_difference_in_changes_between_members_as_percent_of_their_mean_size": 54.2}}}, {"quantity": "the reaction energy, in eV", "methods_and_checks": ["Plane-wave PAW DFT on slabs in the DFT code, with no zero-point terms. A learned potential proposed the structures, r²SCAN+rVV10 converged them, and any other method is a single point on those. This sort of step missed our check against measurements. Against 10 barriers from the gas to the dissociation of H₂, CH₄ and NH₃ on elemental metals, derived from experiments, r²SCAN+rVV10 was off by 0.34 eV on average (55% of their mean size), and too low in 9. Of 24 differences over 0.3 eV between those cases, r²SCAN+rVV10 had the right sign in 24, and was off by 0.26 eV (35%) on average. Most of the references are for a rigid face, where ours relaxes. That of H₂ on Ru is on the way in from the gas, where ours is a later saddle. No precursor was checked. RPBE has no dispersion term, so can put a state that dispersion binds, as it does a large adsorbed molecule, far too high. The methods' agreement is therefore also counted without it."], "members": [{"member": "Cl", "r²SCAN+rVV10": -1.85, "rev-vdW-DF2": -1.9, "RPBE": -0.5}, {"member": "NMe₂", "note": "Its own record lists a doubt. In RPBE another of its products lies lower.", "r²SCAN+rVV10": -0.67, "rev-vdW-DF2": -0.78, "RPBE": 1.97}], "agreement": {"margin": 0.03, "all methods but RPBE": {"on_each_member's_sign": {"agree": 2, "disagree": 0}, "on_each_pair's_order": {"agree": 1, "disagree": 0}}, "all methods": {"on_each_member's_sign": {"agree": 1, "disagree": 1}, "on_each_pair's_order": {"agree": 1, "disagree": 0}}, "rev-vdW-DF2 against r²SCAN+rVV10": {"on_each_member's_sign": {"agree": 2, "disagree": 0}, "on_each_pair's_order": {"agree": 1, "disagree": 0}, "mean_difference": -0.08, "mean_absolute_difference_as_percent_of_the_mean_size": 6.3, "mean_absolute_difference_in_changes_between_members_as_percent_of_their_mean_size": 5.1}, "RPBE against r²SCAN+rVV10": {"on_each_member's_sign": {"agree": 1, "disagree": 1}, "on_each_pair's_order": {"agree": 1, "disagree": 0}, "mean_difference": 2.0, "mean_absolute_difference_as_percent_of_the_mean_size": 158.3, "mean_absolute_difference_in_changes_between_members_as_percent_of_their_mean_size": 109.3}}}]}